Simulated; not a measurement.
{"series": "Loss of iPr from M(iPr)Cl as a radical, in the gas", "what_changes": "the central atom, M", "about": "These values are gathered from the members' own records, and the series may have further members that aren't given here. A pair of members is compared in the methods that have both. The methods disagree on it if two put it in opposite orders, each by more than any stated margin, and it's otherwise too close to tell if one is within that margin. Signs are counted likewise. A percentage is null where the mean size is within the margin. Agreement between methods doesn't show that they're right.", "quantities": [{"quantity": "the reaction's enthalpy at 298 K, in kJ/mol", "methods_and_checks": ["Single points, in Gaussian bases, on PBE0-D3(BJ) structures, with shared vibrational and spin–orbit terms. CCSD(T) is in a triple-zeta basis, with MP2's correction to quadruple zeta. A member may never have been made. The check that follows covers only the members that are marked as within it. On 36 measured main-group bond enthalpies (nearly all to H, halogens or alkyls, and none of them to Ga or In), ωB97M-V is off by a mean of 10 kJ/mol (3.1%), and passes the marks that were set beforehand."], "members": [{"member": "Mg(iPr)Cl", "ωB97M-V": 220.4, "PBE0-D3(BJ)": 195.6, "r²SCAN-D4": 181.1, "ωB97M(2)": 209.3, "CCSD(T)": 217.9}, {"member": "Zn(iPr)Cl", "note": "Bonds like this one missed the check: ωB97M-V puts the first bonds of ZnEt2, CdMe2 and HgMe2 15 to 26% over their measured values, and CCSD(T) is high too.", "ωB97M-V": 268.2, "PBE0-D3(BJ)": 253.3, "r²SCAN-D4": 245.7, "ωB97M(2)": 276.5, "CCSD(T)": 289.7}, {"member": "Se(iPr)Cl", "note": "It's within the check.", "ωB97M-V": 248.6, "PBE0-D3(BJ)": 243.6, "r²SCAN-D4": 229.1, "ωB97M(2)": 261.2, "CCSD(T)": 258.2}, {"member": "Te(iPr)Cl", "note": "It's within the check. TeCl has a degenerate ground state, whose spin–orbit lowering (about 22 kJ/mol to first order) is treated only roughly, and may be missed in part or wholly. Every method shares that error.", "ωB97M-V": 202.5, "PBE0-D3(BJ)": 200.0, "r²SCAN-D4": 184.0, "ωB97M(2)": 216.2, "CCSD(T)": 214.9}], "agreement": {"margin": 4.0, "all methods": {"on_each_member's_sign": {"agree": 4, "disagree": 0}, "on_each_pair's_order": {"agree": 5, "disagree": 1}}, "PBE0-D3(BJ) against ωB97M-V": {"on_each_member's_sign": {"agree": 4, "disagree": 0}, "on_each_pair's_order": {"agree": 5, "disagree": 1}, "mean_difference": -11.8, "mean_absolute_difference_as_percent_of_the_mean_size": 5.0, "mean_absolute_difference_in_changes_between_members_as_percent_of_their_mean_size": 34.1}, "r²SCAN-D4 against ωB97M-V": {"on_each_member's_sign": {"agree": 4, "disagree": 0}, "on_each_pair's_order": {"agree": 5, "disagree": 0, "too_close_to_tell": 1}, "mean_difference": -25.0, "mean_absolute_difference_as_percent_of_the_mean_size": 10.6, "mean_absolute_difference_in_changes_between_members_as_percent_of_their_mean_size": 29.0}, "ωB97M(2) against ωB97M-V": {"on_each_member's_sign": {"agree": 4, "disagree": 0}, "on_each_pair's_order": {"agree": 5, "disagree": 1}, "mean_difference": 5.88, "mean_absolute_difference_as_percent_of_the_mean_size": 4.9, "mean_absolute_difference_in_changes_between_members_as_percent_of_their_mean_size": 34.9}, "CCSD(T) against ωB97M-V": {"on_each_member's_sign": {"agree": 4, "disagree": 0}, "on_each_pair's_order": {"agree": 5, "disagree": 0, "too_close_to_tell": 1}, "mean_difference": 10.2, "mean_absolute_difference_as_percent_of_the_mean_size": 4.9, "mean_absolute_difference_in_changes_between_members_as_percent_of_their_mean_size": 33.2}}}, {"quantity": "the length of the bond that breaks, in Å", "methods_and_checks": ["Relaxed in PBE0-D3(BJ), in the DFT code. On 33 measured gas-phase bond lengths, PBE0-D3(BJ) is off by a mean of 0.009 Å (0.5%), and passes the marks that were set beforehand."], "members": [{"member": "Mg(iPr)Cl", "PBE0-D3(BJ)": 2.099}, {"member": "Zn(iPr)Cl", "PBE0-D3(BJ)": 1.938}, {"member": "Se(iPr)Cl", "PBE0-D3(BJ)": 1.961}, {"member": "Te(iPr)Cl", "PBE0-D3(BJ)": 2.159}]}]}